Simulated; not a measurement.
{"material": "amorphous SiO₂/largely crystalline HfO₂ with an oxide layer of 50% Nb and 50% W", "family": "dipole layers between amorphous silica and largely crystalline hafnia", "design": {"dopant": "W", "codopant": "Nb", "share": 50}, "added_cations_1e14_per_cm2": {"Nb": 3.63, "W": 3.63}, "method": "Learned potentials made this structure. NEP89 quenched the two films, and PET-MAD relaxed them, and then, with every mass set to 25 u, melted the middle of the stack at 5000 K, held it at 3200 K for 4.5 ps, cooled it to 1400 K in 9 ps and then to 100 K, and relaxed it. r²SCAN at 500 eV (PAW, Γ point, dipole correction) then relaxed it for up to 12 steps, towards 0.12 eV/Å. Atoms tagged 0 stayed where the potentials put them, and those tagged 2 moved as one body. The undoped stacks' and crystalline oxides' values were calculated beforehand in the DFT code, with the same PAW files. A threshold shift is the vacuum step of a blank, which is the same stack with a layer of HfO₂, less this stack's.", "check_against_measurements": "This method missed its check: for six elements, differences between mean shifts were 0.32 V off, where 0.25 was allowed and predicting no change gives 0.44. That supports a large change's direction, and not its size. The other quantities are unchecked. No measured shift was compared for Nb. No measured shift was compared for W.", "limits": "There is no silicon channel, gate metal or fixed charge, and the layer was put at the interface by hand. The potentials have no explicit long-range electrostatics. PET-MAD's energies favour large dipoles more than r²SCAN's do, so it probably exaggerates differences between layers. The slab's free faces can set its gap. The melt's height is fixed by an assumed volume for each oxide, which the added thickness mostly repeats.", "note": "This is one small glass. Its step scatters from glass to glass by 0.6 to 1.2 V, depending on the layer, so only the mean of many is a prediction. A state's shares are as the DFT code divides it among the atoms, and another division would give other shares.", "zero_of_the_shifts": "The blank only adds HfO₂ to HfO₂, which should shift nothing, yet its vacuum step lies 0.26 ± 0.05 V from that of the stack with no layer, for an unknown cause. So the zero of these shifts is unsure by about that much, and those from the blank were mostly more negative than the measured ones. This layer's mean shift is negative from the blank and positive from the stack with no layer, so the calculation doesn't show which way it moves a threshold.", "threshold_shift_of_all_cells_V": {"mean": -0.251, "standard_error": 0.067, "cells": 125, "mean_from_the_stack_with_no_layer": 0.015}, "r2SCAN": {"vacuum_step_hafnia_less_silica_eV": -1.0, "slab_gap_eV": 2.836, "highest_filled_state_shares": {"O": 0.95, "Si": 0.0, "Hf": 0.05, "W": 0.0, "Nb": 0.0}, "lowest_empty_state_shares": {"O": 0.36, "Si": 0.01, "Hf": 0.01, "W": 0.44, "Nb": 0.18}, "threshold_shift_V": -0.906, "largest_force_left_eV_per_angstrom": 0.085, "dopants": {"Nb": {"effective_coordination_number": 4.81, "oxygen_bond_angstrom": 1.934, "share_of_its_oxygens_on_Si": 0.0, "share_of_its_oxygens_on_Hf": 0.71}, "W": {"effective_coordination_number": 4.23, "oxygen_bond_angstrom": 1.813, "share_of_its_oxygens_on_Si": 0.22, "share_of_its_oxygens_on_Hf": 0.39}}, "Si_O_Si_bridges": 46, "oxygens_on_one_Si": 4, "O_O_bonds": 0}, "structure_from_the_learned_potentials": {"cell_angstrom": [10.5, 10.5, 30.0], "elements": "O O O O O Si O Si O O O O Si O Si O Si O Si O O O O Si O Si Si Si O Si O O O Si O Si Si O Si Si O O Si O O Si O Si O O O O O O O Si Si O O O O Si O O O O O O Si O O Si O Hf O O O O Hf Hf O O Hf O O Hf O O Hf O Hf O O O O O Hf O Hf O O O O O O O Hf O O O Hf Hf Hf O O Hf O Hf Hf O O O Hf Hf Hf O O O O O O Hf Hf Hf O O Hf O O O O O O Hf W O Nb W O O Nb O O O O O O O O O O W Nb O O O W O O O Nb O O O", "tags": "000101110101011001100000000101101110000000101101110011000101111110111101122221211211221121212222121122221221211221121212221111222112111211111212111111111111111111111111111111", "positions_angstrom": [[1.98, 3.914, 7.776], [7.871, 2.614, 7.894], [5.545, 5.747, 6.398], [4.874, 7.863, 9.98], [4.013, 0.08, 5.818], [1.16, 1.295, 11.95], [3.519, 5.637, 10.217], [0.853, 4.456, 11.573], [9.98, 6.447, 5.016], [8.696, 2.664, 12.783], [4.756, 4.007, 8.166], [5.46, 0.941, 10.579], [0.583, 4.335, 8.506], [6.921, 9.426, 9.962], [4.051, 8.697, 11.092], [0.914, 9.46, 8.756], [7.845, 2.907, 6.279], [1.113, 2.918, 11.965], [2.075, 10.463, 9.352], [8.814, 4.104, 5.758], [8.344, 1.584, 5.444], [6.611, 7.559, 8.075], [1.002, 4.284, 5.362], [5.262, 9.753, 6.434], [1.362, 9.98, 6.242], [8.335, 0.04, 5.966], [10.143, 5.045, 5.857], [8.757, 1.303, 11.894], [5.351, 8.254, 5.81], [7.05, 4.374, 11.08], [10.19, 0.662, 12.249], [2.798, 0.661, 8.07], [10.029, 4.934, 12.314], [6.35, 10.261, 11.241], [2.14, 0.678, 13.089], [9.176, 7.733, 5.655], [5.084, 4.227, 6.596], [10.095, 8.07, 6.951], [2.203, 3.553, 6.188], [0.196, 9.522, 7.307], [6.27, 3.27, 6.028], [4.989, 9.603, 8.021], [4.985, 2.244, 11.401], [9.394, 0.018, 7.221], [8.674, 1.543, 10.278], [4.55, 4.504, 9.682], [2.123, 1.965, 5.883], [3.278, 6.081, 11.764], [7.536, 0.273, 12.213], [5.954, 5.145, 10.209], [6.756, 10.362, 6.305], [8.835, 9.25, 5.037], [3.132, 7.68, 11.916], [5.195, 9.393, 12.035], [10.26, 2.956, 8.678], [2.582, 0.539, 6.47], [6.294, 7.138, 6.528], [3.115, 9.696, 10.289], [7.734, 7.048, 5.847], [4.32, 5.708, 13.003], [8.296, 4.072, 10.079], [8.821, 4.252, 13.08], [7.55, 5.068, 12.458], [1.95, 5.382, 12.252], [1.464, 1.03, 10.38], [10.331, 5.324, 7.459], [4.057, 3.177, 10.471], [0.799, 4.871, 10.002], [8.758, 2.761, 9.227], [6.376, 3.02, 11.623], [3.7, 4.014, 5.78], [5.877, 8.638, 8.995], [3.128, 5.362, 17.874], [1.769, 7.297, 23.456], [5.267, 0.614, 24.984], [0.019, 0.927, 23.157], [5.266, 3.421, 24.922], [7.917, 5.522, 17.889], [8.77, 2.047, 23.451], [5.272, 1.365, 19.329], [1.593, 9.953, 20.945], [1.767, 0.614, 24.979], [3.238, 3.552, 20.877], [7.107, 2.433, 19.296], [5.27, 8.674, 24.93], [5.27, 7.298, 23.46], [5.232, 4.16, 18.442], [8.809, 9.957, 21.058], [3.52, 9.962, 24.555], [1.82, 7.437, 21.259], [0.021, 9.964, 24.553], [9.047, 4.434, 14.674], [3.518, 0.928, 23.164], [8.769, 5.861, 24.981], [5.264, 5.86, 24.983], [7.023, 8.706, 22.978], [3.722, 3.427, 17.176], [0.019, 6.18, 23.162], [6.337, 0.394, 16.512], [5.272, 7.936, 21.23], [1.767, 5.86, 24.977], [3.518, 6.181, 23.161], [1.765, 3.421, 24.916], [7.018, 6.182, 23.168], [6.6, 10.475, 20.053], [3.512, 3.45, 22.966], [0.016, 4.71, 24.546], [7.892, 0.577, 17.676], [0.018, 8.701, 22.975], [0.03, 5.509, 18.237], [1.892, 0.877, 19.6], [3.515, 4.711, 24.548], [5.268, 2.046, 23.455], [8.558, 2.155, 21.326], [1.49, 4.362, 19.906], [7.02, 9.964, 24.56], [5.198, 2.644, 21.1], [1.768, 2.046, 23.448], [7.126, 8.716, 20.827], [1.772, 8.672, 24.925], [8.767, 3.422, 24.92], [0.014, 3.452, 22.963], [1.897, 6.304, 19.173], [3.468, 8.844, 17.114], [10.456, 8.817, 20.914], [2.067, 10.119, 17.976], [7.017, 3.455, 22.969], [7.019, 0.932, 23.17], [8.77, 8.673, 24.933], [0.0, 1.915, 19.306], [9.307, 3.444, 17.233], [7.017, 4.711, 24.552], [7.255, 3.627, 20.859], [3.421, 8.763, 20.87], [8.771, 7.359, 21.262], [8.774, 0.615, 24.981], [8.552, 0.924, 19.591], [1.961, 2.104, 21.327], [3.427, 7.798, 19.061], [1.561, 7.742, 17.237], [9.259, 7.886, 17.094], [3.527, 8.704, 22.974], [0.082, 7.45, 19.454], [8.77, 7.3, 23.461], [8.093, 4.408, 16.261], [7.647, 7.808, 19.039], [0.356, 3.599, 18.456], [3.616, 0.967, 14.34], [6.911, 8.967, 15.945], [7.311, 6.105, 15.641], [5.028, 5.838, 19.097], [0.104, 9.99, 16.04], [10.16, 9.924, 18.962], [2.183, 5.347, 14.988], [3.343, 2.41, 19.143], [6.441, 5.514, 20.291], [4.271, 1.935, 12.78], [8.978, 4.692, 20.294], [3.171, 10.044, 15.382], [1.652, 3.099, 17.328], [5.554, 7.075, 17.693], [0.206, 8.998, 17.407], [7.279, 7.496, 16.931], [5.395, 0.718, 14.698], [6.937, 3.188, 16.004], [3.848, 0.088, 20.124], [3.8, 5.829, 14.816], [5.084, 1.853, 17.347], [5.063, 9.888, 17.675], [4.7, 4.596, 15.725], [8.975, 6.28, 19.372], [3.201, 2.324, 15.368], [3.642, 5.541, 20.427], [3.93, 7.451, 15.562]]}, "structure_after_r2SCAN": {"cell_angstrom": [10.5, 10.5, 30.0], "elements": "O O O O O Si O Si O O O O Si O Si O Si O Si O O O O Si O Si Si Si O Si O O O Si O Si Si O Si Si O O Si O O Si O Si O O O O O O O Si Si O O O O Si O O O O O O Si O O Si O Hf O O O O Hf Hf O O Hf O O Hf O O Hf O Hf O O O O O Hf O Hf O O O O O O O Hf O O O Hf Hf Hf O O Hf O Hf Hf O O O Hf Hf Hf O O O O O O Hf Hf Hf O O Hf O O O O O O Hf W O Nb W O O Nb O O O O O O O O O O W Nb O O O W O O O Nb O O O", "tags": "000101110101011001100000000101101110000000101101110011000101111110111101122221211211221121212222121122221221211221121212221111222112111211111212111111111111111111111111111111", "positions_angstrom": [[1.98, 3.914, 7.776], [7.871, 2.614, 7.894], [5.545, 5.747, 6.398], [4.82, 7.852, 9.95], [4.013, 0.08, 5.818], [1.098, 1.28, 11.922], [3.479, 5.621, 10.2], [0.801, 4.442, 11.568], [9.98, 6.447, 5.016], [8.653, 2.646, 12.773], [4.756, 4.007, 8.166], [5.412, 0.907, 10.581], [0.583, 4.335, 8.506], [6.887, 9.395, 9.982], [4.007, 8.676, 11.078], [0.914, 9.46, 8.756], [7.845, 2.907, 6.279], [1.034, 2.9, 11.954], [2.064, 10.468, 9.348], [8.814, 4.104, 5.758], [8.344, 1.584, 5.444], [6.611, 7.559, 8.075], [1.002, 4.284, 5.362], [5.262, 9.753, 6.434], [1.362, 9.98, 6.242], [8.335, 0.04, 5.966], [10.143, 5.045, 5.857], [8.71, 1.288, 11.88], [5.351, 8.254, 5.81], [7.011, 4.354, 11.067], [10.138, 0.63, 12.222], [2.798, 0.661, 8.07], [9.982, 4.926, 12.315], [6.303, 10.234, 11.249], [2.073, 0.648, 13.053], [9.176, 7.733, 5.655], [5.084, 4.227, 6.596], [10.095, 8.07, 6.951], [2.203, 3.553, 6.188], [0.196, 9.522, 7.307], [6.27, 3.27, 6.028], [4.989, 9.603, 8.021], [4.934, 2.224, 11.378], [9.394, 0.018, 7.221], [8.65, 1.542, 10.268], [4.519, 4.494, 9.676], [2.123, 1.965, 5.883], [3.232, 6.062, 11.744], [7.489, 0.262, 12.207], [5.915, 5.14, 10.213], [6.756, 10.362, 6.305], [8.835, 9.25, 5.037], [3.065, 7.66, 11.877], [5.153, 9.352, 12.034], [10.26, 2.956, 8.678], [2.582, 0.539, 6.47], [6.294, 7.138, 6.528], [3.092, 9.705, 10.297], [7.734, 7.048, 5.847], [4.274, 5.715, 12.988], [8.27, 4.068, 10.074], [8.77, 4.233, 13.07], [7.498, 5.037, 12.45], [1.921, 5.342, 12.238], [1.431, 1.036, 10.357], [10.331, 5.324, 7.459], [4.02, 3.158, 10.436], [0.771, 4.874, 10.001], [8.753, 2.764, 9.226], [6.333, 2.991, 11.583], [3.7, 4.014, 5.78], [5.857, 8.624, 8.996], [2.934, 5.321, 17.855], [1.546, 7.219, 23.41], [5.044, 0.536, 24.938], [-0.204, 0.849, 23.111], [5.043, 3.343, 24.875], [7.714, 5.478, 17.832], [8.547, 1.969, 23.405], [5.056, 1.272, 19.28], [1.383, 9.884, 20.927], [1.544, 0.536, 24.933], [3.04, 3.48, 20.828], [6.88, 2.372, 19.261], [5.048, 8.596, 24.884], [5.047, 7.22, 23.414], [5.027, 4.114, 18.432], [8.596, 9.88, 21.011], [3.297, 9.884, 24.509], [1.603, 7.363, 21.203], [-0.202, 9.886, 24.507], [8.959, 4.427, 14.667], [3.296, 0.85, 23.117], [8.546, 5.784, 24.935], [5.041, 5.782, 24.937], [6.8, 8.628, 22.932], [3.535, 3.393, 17.15], [-0.204, 6.102, 23.115], [6.15, 0.357, 16.475], [5.056, 7.862, 21.183], [1.544, 5.782, 24.931], [3.296, 6.103, 23.115], [1.542, 3.343, 24.87], [6.795, 6.104, 23.122], [6.394, 10.404, 20.023], [3.289, 3.372, 22.92], [-0.207, 4.632, 24.5], [7.686, 0.533, 17.644], [-0.204, 8.623, 22.929], [-0.183, 5.452, 18.188], [1.66, 0.809, 19.582], [3.292, 4.633, 24.501], [5.045, 1.968, 23.408], [8.337, 2.089, 21.277], [1.292, 4.298, 19.855], [6.797, 9.886, 24.513], [4.982, 2.555, 21.066], [1.545, 1.968, 23.402], [6.909, 8.643, 20.779], [1.549, 8.594, 24.879], [8.545, 3.344, 24.874], [-0.209, 3.374, 22.917], [1.69, 6.241, 19.153], [3.308, 8.813, 17.094], [10.245, 8.752, 20.868], [1.884, 10.049, 17.953], [6.794, 3.377, 22.922], [6.796, 0.854, 23.124], [8.548, 8.595, 24.887], [-0.211, 1.882, 19.274], [9.084, 3.382, 17.192], [6.794, 4.634, 24.506], [7.026, 3.558, 20.81], [3.21, 8.701, 20.834], [8.564, 7.282, 21.213], [8.551, 0.537, 24.934], [8.346, 0.865, 19.564], [1.752, 2.041, 21.276], [3.24, 7.725, 19.035], [1.389, 7.708, 17.177], [9.057, 7.88, 17.065], [3.305, 8.626, 22.928], [-0.127, 7.404, 19.391], [8.547, 7.222, 23.415], [7.921, 4.381, 16.2], [7.44, 7.747, 19.002], [0.151, 3.548, 18.406], [3.52, 0.968, 14.306], [6.671, 8.926, 15.914], [7.148, 6.087, 15.581], [4.817, 5.805, 19.071], [-0.043, 9.956, 16.005], [10.006, 9.897, 18.941], [2.038, 5.404, 14.906], [3.137, 2.334, 19.096], [6.246, 5.465, 20.254], [4.175, 1.942, 12.735], [8.768, 4.614, 20.223], [3.081, 10.068, 15.383], [1.454, 3.062, 17.278], [5.356, 7.038, 17.653], [0.037, 8.959, 17.37], [7.082, 7.46, 16.885], [5.302, 0.739, 14.632], [6.746, 3.193, 15.887], [3.626, 0.021, 20.106], [3.671, 5.841, 14.784], [4.901, 1.819, 17.305], [4.876, 9.879, 17.692], [4.52, 4.609, 15.74], [8.762, 6.217, 19.332], [3.079, 2.342, 15.301], [3.439, 5.47, 20.406], [3.801, 7.468, 15.522]]}, "run_times": ["melt and quench of 2 cells with the learned potential PET-MAD, 64 runs (174 atoms): 2,181 to 5,642 s each on 4 vCPUs (AMD EPYC, Intel Xeon).", "r²SCAN relaxation, 128 runs (174 atoms): 111 to 949 s each on 16 vCPUs (AMD EPYC, Intel Xeon).", "HSE06 single point, 4 runs (174 atoms): 442 to 530 s each on 16 vCPUs (AMD EPYC)."]}